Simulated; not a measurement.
{"formula": "K3CeY2Se6", "space_group": "C2/m", "property": "lattice thermal conductivity", "of": {"temperature_K": 600}, "method": {"name": "the phonons' Boltzmann equation with three-phonon, four-phonon and isotope scattering but none by spins, and wave-like tunnelling between branches, on forces from r²SCAN+rVV10", "program": "The DFT code, phono3py 4.13 and FourPhonon 1.3, with our own scripts for the force constants", "known_error": "In our test of r²SCAN near 300 K on 44 crystals that are bonded in three dimensions, it lay typically 13% above single crystals' measured values and 50% above polycrystals', and one in ten was off by a factor of 2. None of those was a metal or a magnet, or held hydrogen."}, "notes": ["Ce and Y are ordered here on sites with like surroundings, over which a real sample may mix them at random. The conductivity is the ordered model's. Scattering by disorder is left out, so the disordered alloy's may be several times lower, above all where it mixes unlike masses.", "The conductivity is a mean over directions, for the perfect lattice as it is at 0 K, whether or not that survives to this temperature.", "The force constants were fitted to the forces in 118 randomly displaced supercells, with Born charges found by perturbation theory with PBEsol+U, on the crystal as relaxed in that, with a U of 4 eV on Ce.", "The forces are those of the ferromagnetic state that was calculated, at 0 K. Heat that the spins carry is left out, and so is their scattering of phonons. That scattering would lower the lattice's part, above all where the spins are disordered. In our test at 300 K, MnF₂, MnO and MnTe, and NiO and Fe₂O₃ with a U, came out at 0.7 to 1.4 times their measured conductivities, but Cr₂O₃ at 3.4 times.", "The strongest bonds set the cubic forces' share, which says little of a loosely held atom.", "The carriers' medians are weighted by the heat that each mode carries, and that of the free path needn't be the product of the other two. These medians follow whichever modes still carry the heat, so more scattering can raise them.", "The carriers' speed along a direction is only its part that way, and the figures that name no direction are of the mean.", "Branches are counted from the lowest at each wavevector.", "The phonons' mesh has 810 wavevectors, and a listed mode's share of the heat is that of all its equivalent wavevectors together. The modes nearest Γ also stand for the longer waves that the mesh misses, so their shares, and those of the lowest frequencies, depend on the mesh. The four-phonon rates are sampled at random, so the lifetime and share of a mode that is scattered mostly that way can be far off.", "Tunnelling between branches is in the conductivity, and is left out of the shares of the heat and of the medians.", "An element's sites are numbered in the order in which the structure lists them.", "The heat capacity and the diffusivity too are the vibrations' alone.", "Wavevectors q are in the reciprocal axes of the conventional cell.", "The remaining notes are on the crystal's structure and ground state.", "r²SCAN leaves the 4f electron of trivalent Ce at the Fermi level, which can make an insulator a metal. A partly filled 4f shell has several states in r²SCAN, and a calculation can end in one that is up to 0.1 eV per atom above the lowest.", "r²SCAN+rVV10 can choose the wrong magnetic order, or give one to a crystal that really has none."], "caution": "The crystal's structure or ground state is in some doubt; see the notes after the results.", "values": {"conductivity_W_per_m_K": 1.8, "conductivity_by_axis_W_per_m_K": {"a": 2.2, "b": 2.0, "c": 1.2}, "principal_conductivities_W_per_m_K": [1.0, 2.0, 2.2], "isotopically_pure_conductivity_W_per_m_K": 1.8, "conductivity_in_100_nm_grains_W_per_m_K": 1.5, "conductivity_by_axis_within_one_100_nm_grain_W_per_m_K": {"a": 1.9, "b": 1.8, "c": 0.99}, "frequency_below_which_heat_is_carried_in_100_nm_grains_cm-1": {"50%": 66, "90%": 131}, "percent_of_heat_by_the_lowest_three_branches_in_100_nm_grains": 51, "lattice_thermal_diffusivity_mm2_per_s": 1.3, "isochoric_heat_capacity_MJ_per_m3_K": 1.4, "heat_carriers": {"median_free_path_nm": 8.9, "median_speed_km_per_s": 1.9, "median_lifetime_ps": 5.1, "percent_of_heat_capacity_that_carries_half_the_heat": 3.6}, "heat_carriers_along_the_best_direction": {"median_speed_km_per_s": 1.5, "median_lifetime_ps": 5.1, "percent_of_heat_capacity_that_carries_half_the_heat": 2.2}, "heat_carriers_along_the_worst_direction": {"median_speed_km_per_s": 0.97, "median_lifetime_ps": 5.0, "percent_of_heat_capacity_that_carries_half_the_heat": 1.5}, "frequency_below_which_heat_is_carried_cm-1": {"50%": 60, "90%": 126}, "percent_of_heat_by_frequency_cm-1": {"0 to 20": 11, "20 to 40": 19, "40 to 60": 20, "60 to 80": 19, "80 to 100": 14, "100 to 120": 5, "120 to 140": 5, "140 to 160": 2, "over 160": 5}, "percent_of_heat_by_branch": {"1": 19, "2": 18, "3": 19, "4": 6, "5": 5, "6": 6, "7 to 36": 27}, "modes_that_carry_the_most_heat": [{"branch": 3, "at": "q = (1/9, 0, 0)", "equivalent_wavevectors": 2, "frequency_cm-1": 22, "speed_km_per_s": 4.2, "lifetime_ps": 41, "percent_of_heat": 2.6}, {"branch": 2, "at": "q = (1/9, 0, −1/9)", "equivalent_wavevectors": 2, "frequency_cm-1": 13, "speed_km_per_s": 2.2, "lifetime_ps": 120, "percent_of_heat": 2.0}, {"branch": 1, "at": "q = (0, 1/5, 1/9)", "equivalent_wavevectors": 4, "frequency_cm-1": 16, "speed_km_per_s": 2.4, "lifetime_ps": 43, "percent_of_heat": 1.5}, {"branch": 3, "at": "q = (0, 0, 1/9)", "equivalent_wavevectors": 2, "frequency_cm-1": 18, "speed_km_per_s": 3.7, "lifetime_ps": 29, "percent_of_heat": 1.3}, {"branch": 3, "at": "q = (0, 1/5, 0)", "equivalent_wavevectors": 2, "frequency_cm-1": 23, "speed_km_per_s": 4.3, "lifetime_ps": 18, "percent_of_heat": 1.3}, {"branch": 1, "at": "q = (1/9, 0, −1/9)", "equivalent_wavevectors": 2, "frequency_cm-1": 13, "speed_km_per_s": 2.1, "lifetime_ps": 62, "percent_of_heat": 1.0}, {"branch": 1, "at": "q = (0, 1/5, 0)", "equivalent_wavevectors": 2, "frequency_cm-1": 11, "speed_km_per_s": 2.0, "lifetime_ps": 56, "percent_of_heat": 0.9}, {"branch": 3, "at": "q = (1/9, 1/5, −1/9)", "equivalent_wavevectors": 4, "frequency_cm-1": 32, "speed_km_per_s": 4.1, "lifetime_ps": 8.5, "percent_of_heat": 0.9}], "heat_capacity_weighted_anharmonic_linewidth_percent_of_frequency": 2.7, "that_linewidth_without_four_phonon_scattering_percent": 1.6, "cubic_forces_at_classical_thermal_displacements_percent_of_harmonic": 28, "four_phonon_percent_of_heat_carrying_phonons_scattering": 16, "tunnelling_percent_of_conductivity": 16}, "structure": {"cell": {"a": 7.346, "b": 12.726, "c": 7.938, "beta": 107.99}, "sites": [["K", "2a", 0, 0, 0], ["K", "4g", 0, 0.3353, 0], ["Ce", "2d", 0, 0.5, 0.5], ["Y", "4h", 0, 0.1669, 0.5], ["Se", "4i", 0.2273, 0, 0.7095], ["Se", "8j", 0.2413, 0.3288, 0.7099]], "relaxed_in": "r²SCAN+rVV10", "starting_structure": "a calculated one from the Alexandria database"}, "ground_state": {"method": "r²SCAN+rVV10", "program": "dft", "energy_above_hull_meV_per_atom": 4, "magnetic_order": "ferromagnetic", "kind_of_order_is_decided_in_this_method": false}, "notes_on_the_results": {"notes": ["The direction of the lowest principal value lies 2° from the normal to a and b.", "The conductivity would be 23% higher without four-phonon scattering, and unchanged in the relaxation-time approximation.", "Our own correction for the longest sound waves, which phono3py's mesh samples poorly, gives 6% of the conductivity.", "The grains' walls are taken to scatter every phonon. The conductivity in grains includes 0.28 W/(m K) of tunnelling, which was calculated again with the walls' scattering added to the modes' widths. The values by axis within one grain include tunnelling.", "Tunnelling isn't calculated again for the mean values without four-phonon scattering and with one isotope of each element, but is held at 0.28 W/(m K).", "By the fitted force constants, the lowest optical mode at Γ is 75 cm⁻¹, with 46% of its kinetic energy on Ce, 37% on Se (25% on Se2 and 12% on Se1) and 16% on Y; and the lowest mode of the waves that double the cell, at q = (0, 0, 1/2), is 40 cm⁻¹, moving the atoms mostly along b, with 53% of its kinetic energy on Se (36% on Se2 and 17% on Se1), 26% on Y and 21% on Ce. Under 40 cm⁻¹ the fit can be off by tens of cm⁻¹, and can hide a weak instability. A mode can be low because its atoms are heavy, so these shares needn't show which atom is held most loosely.", "A separate calculation of its harmonic spectrum, by frozen waves, found no imaginary mode at its own wavevectors.", "The remaining notes are on the crystal's structure and ground state.", "The magnetic order is undecided, since the lowest states are too close to rank with confidence. The spins lie 7.3 Å or more apart and hardly couple, so they would be paramagnetic at all but the lowest temperatures.", "Beside the open 4f shell of trivalent Ce, the gap in r²SCAN+rVV10 usually opens at the 4f levels, and one of this size was typically a third of HSE06's in our tests."]}, "run_times": {"this_property": ["Drawing of randomly displaced supercells: 1 s on 4 vCPUs (AMD EPYC).", "r²SCAN+rVV10 single point, 122 runs (spin-polarised): from 18 s (36 atoms, 6 k-points) to 5.0 min (60 atoms, 9 k-points) on 16 vCPUs, summing to 3.3 h.", "PBEsol+U single point, 5 runs (12 atoms, spin-polarised): from 24 s (3×3×3 k-mesh) to 2.4 min (108 k-points) on 4 vCPUs (Intel Xeon), summing to 4.1 min.", "PBEsol+U search for the lowest filling of the orbitals, 2 runs (12 atoms, 8 k-points, spin-polarised, light settings): 13 to 32 s each on 4 vCPUs (Intel Xeon).", "PBEsol+U relaxation (12 atoms, 3×3×3 k-mesh, spin-polarised, 5 steps): 66 s on 16 vCPUs (Intel Xeon).", "PBEsol+U single point with band energies, 3 runs (12 atoms, 108 k-points, spin-polarised): from 32 s (bands at 47 k-points) to 45 s (bands at 69 k-points) on 16 vCPUs (Intel Xeon), summing to 2.0 min.", "PBEsol+U DFPT permittivity and Born charges with their ground state (12 atoms, 45 k-points, 96-point k-mesh for the field's response in a reduced basis, spin-polarised): 7.0 min on 16 vCPUs (Intel Xeon).", "phono3py and FourPhonon, phonon Boltzmann transport with three-phonon scattering and randomly sampled four-phonon processes, after a fit of force constants to given forces (12 atoms, 810 three-phonon q-points): 5.9 min on 16 vCPUs (Intel Xeon).", "Together these used 58 vCPU-hours."]}}